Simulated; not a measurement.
{"step": "SiH2Cl* → SiH2* + Cl*", "face": "CoSi₂(111)", "about": "Part of a network of reactions for the thermal atomic layer deposition of CoSi2 on itself. The slab was cut from the crystal at rev-vdW-DF2's lattice (a = 5.349 Å), and is 10.7 Å thick, with its lowest 50% of atoms held and Si outermost. In rev-vdW-DF2 it had the lowest surface energy of 18 endings of 9 low-index faces that aren't polar, each in its smallest cell, at chemical potentials midway between those of the film's equilibria with its two neighbouring solids. In rev-vdW-DF2's tests of this slab with Cl, CO and an adatom, a finer k-mesh than the energies' moved an energy of adsorption by up to 0.02 eV (1.6%), a wider cell (where the site was the same) by 0.01 eV (1.2%), and more held layers by 0.09 eV (7.5%), where the percentages are of those energies' mean size.", "method": "Plane-wave PAW DFT in our DFT code. rev-vdW-DF2 made the structures and vibrations, from starts that learned potentials proposed, and r²SCAN+rVV10, optB88-vdW and RPBE are single points on those structures. optB88-vdW is close kin to rev-vdW-DF2, so their agreement shows little, and RPBE has no dispersion, so it binds large fragments too weakly. A star marks what is adsorbed. Each fragment is alone in its cell on a clean face, where a film that grows is crowded and rough. Energies are electronic, with no zero-point energy unless they say so. The slab is Co36Si72, with its lowest 54 atoms held, in a cell of 1.12 nm² by 27.5 Å, with a dipole correction. Its k-mesh is 2×2 shifted for structures and 3×3 shifted for energies, which are extrapolated from a Gaussian smearing of 0.2 eV. Each energy had a search for lower electronic states. rev-vdW-DF2's also tested for a magnet, and the other methods have spin only where it found one. Wavenumbers are with the slab held still, so by the reduced mass the stretch of a bond to one of its atoms is too low, by up to about half where that atom is much the lighter. Reactants and products are each at their lowest found, and apart, from runs that aren't among those timed here. Atoms count as bonded within 1.22 times the sum of their covalent radii plus 0.1 Å, and hollows of different stacking aren't told apart.", "search": "The learned potential PET-MAD began 18 scans and 40 guesses with the bonds half made, and refined the lowest, which it also tried at 24 other places. Another learned potential climbed from 32 copies of the lowest tops. DFT tried 1 of the lowest paths, and a lower one may exist. Moves between sites and conformers are taken to be faster than the step. One calculator jumped between all these structures, which is the likely cause of any warning on its trajectory's energy.", "known_errors": ["Against 15 barriers of small molecules on Ru, Rh, Ir and NiAl, derived from measurements (three are those of functionals that match molecular beams, one of them RPBE), the mean absolute error was 0.41 eV (46% of the mean size) in rev-vdW-DF2, 0.50 (55%) in r²SCAN+rVV10, 0.35 (39%) in optB88-vdW and 0.16 (18%) in RPBE. On average rev-vdW-DF2 put the 7 from the gas 0.56 eV (77%) too low, the 5 splittings on the surface 0.29 eV (31%) too low and the 3 recombinations 0.28 eV (22%) too high. In rev-vdW-DF2, 29 differences between them of over 0.2 eV (0.87 on average) were 58% off, and 86% had the right sign. So rev-vdW-DF2 missed our pass mark (0.2 eV and 25%, with differences under 50% off and 85% right in sign). RPBE met it. Trends between faces are barely tested. No measured case had a halogen, a precursor or a large ligand, or was on Mo or a silicide.", "A random 162 steps were searched again on PET-MAD alone, about three times as hard and from another seed. In rev-vdW-DF2 its top was over 0.1 eV lower (about 14% of a typical barrier) in 24, and that much higher in 11. Only 10 of the lower ones were converged saddles that lead to the products, and those were at most 0.5 eV lower.", "As a test of the program alone, VASP made r²SCAN+rVV10 single points on the same structures for 1099 steps of smaller fragments without spin. Its barriers differed from our DFT code's by a mean 0.004 eV (0.6% of their mean size), and by at most 0.03."], "outcome": "The top is a saddle that was converged on DFT's forces, with a negative curvature along its mode. DFT relaxations from its two sides gave the structures before and after it. Those could stop at 0.05 eV/Å, so either may be a shelf and no true minimum.", "top_above_the_reactants_eV": {"rev-vdW-DF2": 0.23, "r²SCAN+rVV10": 0.18, "optB88-vdW": 0.26, "RPBE": 0.31, "range": "0.13 eV, 53% of their mean size (0.08 eV without RPBE)"}, "reaction_energy_eV": {"rev-vdW-DF2": 0.02, "r²SCAN+rVV10": -0.18, "optB88-vdW": 0.08, "RPBE": 0.12, "range": "0.30 eV, of values near zero (0.26 eV without RPBE)", "signs": "differ"}, "rates": {"about": "By transition-state theory, at kT/h over the highest in free energy of the top and the two sides, with no tunnelling, diffusion or count of equivalent paths. Where two fragments meet, a constant is per site, and is to be multiplied by both coverages. The adsorbate's atoms vibrate harmonically on a rigid slab, with imaginary modes and those under 50 cm⁻¹ raised to that, which understates the entropy of what is loosely bound.", "°C": [200, 300, 400], "forward": {"rev-vdW-DF2_zero_point_change_to_the_top_eV": -0.02, "rev-vdW-DF2_prefactor_over_the_top_at_300_°C_per_s": "1.6e+12", "log10_rate_constant_per_s": {"rev-vdW-DF2": [9.9, 10.3, 10.6], "r²SCAN+rVV10": [10.4, 10.8, 11.0], "optB88-vdW": [9.6, 10.1, 10.4], "RPBE": [9.1, 9.6, 10.0], "range": [1.3, 1.2, 1.0], "range_without_RPBE": [0.8, 0.7, 0.6]}}, "backward": {"rev-vdW-DF2_zero_point_change_to_the_top_eV": 0.01, "rev-vdW-DF2_prefactor_over_the_top_at_300_°C_per_s": "2.8e+12", "log10_rate_constant_per_s": {"rev-vdW-DF2": [10.1, 10.5, 10.8], "r²SCAN+rVV10": [8.5, 9.2, 9.7], "optB88-vdW": [10.5, 10.8, 11.1], "RPBE": [10.3, 10.7, 11.0], "range": [2.0, 1.6, 1.4], "range_without_RPBE": [2.0, 1.6, 1.4]}}}, "in_rev-vdW-DF2": {"apart": {"SiH2Cl*": "Si to 1 Co and 1 Si", "Cl*": "Cl to 1 Co and 1 Si", "SiH2*": "Si to 1 Co and 2 Si"}, "along_the_path": {"before": {"eV_against_the_top_on_the_structures_mesh": -0.23, "parting_Si1–Cl4_Å": 2.12, "bonded": "Si to 1 Co and 1 Si"}, "top": {"eV_against_the_top_on_the_structures_mesh": 0.0, "parting_Si1–Cl4_Å": 2.75, "bonded": "Si to 1 Co and 2 Si; Cl to 1 Si"}, "after": {"eV_against_the_top_on_the_structures_mesh": -0.18, "parting_Si1–Cl4_Å": 3.53, "bonded": "Si to 1 Co and 2 Si; Cl to 1 Co and 1 Si"}}, "at_the_top": {"bonds_to_the_slab_Å": {"Si1–Co(s)": [2.25], "Si1–Si(s)": [2.44, 2.75], "Cl4–Si(s)": [2.21]}, "own_bonds_Å": {"Si1–H2": 1.49, "Si1–H3": 1.49}, "bader_charge_e": -0.35, "bader_charges_e": {"Si1": 1.59, "H2": -0.62, "H3": -0.63, "Cl4": -0.69}, "work_function_eV": {"clean": 5.15, "with_it": 5.13}, "d_band_centre_of_the_bonded_atoms_when_clean_eV": -1.26, "largest_move_of_a_slab_atom_Å": 0.17, "wavenumbers_cm-1": "58i 71 113 130 255 316 480 536 658 893 2126 2148", "structure_Å": "Si1 0.00 0.00 1.64; H2 -0.10 -1.39 2.17; H3 0.29 0.96 2.75; Cl4 -2.68 -0.17 2.26; Co(s) -0.28 0.59 -0.52; Si(s) 1.76 -0.49 0.02; Si(s) -2.23 -0.47 0.11"}}, "run_times": ["a search for a fragment's poses with the learned potential PET-MAD (112 atoms): 211 s on 16 vCPUs (AMD EPYC).", "a search for a step's saddles with the learned potential PET-MAD (112 atoms): 999 s on 16 vCPUs (AMD EPYC).", "rev-vdW-DF2 search for a saddle and its ends in our DFT code, with the learned potential PET-MAD choosing the steps (112 atoms): 547 s on 16 vCPUs (AMD EPYC).", "rev-vdW-DF2 relaxation of a slab in our DFT code (108 atoms): 32 s on 16 vCPUs (AMD EPYC).", "rev-vdW-DF2 single point on a slab in our DFT code, with a search for lower electronic states, 3 runs (108 to 112 atoms): 19 to 404 s each on 16 vCPUs (AMD EPYC).", "r²SCAN+rVV10 single point on a slab in our DFT code, with a search for lower electronic states, 2 runs (108 to 112 atoms): 115 to 232 s each on 16 vCPUs (AMD EPYC).", "optB88-vdW single point on a slab in our DFT code, with a search for lower electronic states, 2 runs (108 to 112 atoms): 45 to 68 s each on 16 vCPUs (AMD EPYC).", "RPBE single point on a slab in our DFT code, with a search for lower electronic states, 2 runs (108 to 112 atoms): 34 to 68 s each on 16 vCPUs (AMD EPYC).", "searches for saddles and their ends with a learned potential, and not DFT (112 atoms): 14 s on one shared H100.", "rev-vdW-DF2 force constants of an adsorbate by finite differences in our DFT code (112 atoms): 330 s on 16 vCPUs (AMD EPYC)."]}